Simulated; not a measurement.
{"formula": "Mo3Al", "space_group": "Pm-3n", "property": "surface energy and work function", "of": {"face": "(1 0 0)", "terminations": ["Mo, with Mo2Al at 1.24 Å beneath it as cut", "Mo2Al, with Mo at 1.24 Å beneath it as cut"]}, "method": {"name": "r²SCAN on a slab", "program": "dft", "known_error": "In our r²SCAN tests, work functions were 0.2 eV too low on average and up to 0.7 (37 faces of 16 crystals), and five elements' mean surface energies within 21% of measurement; compounds' are untested."}, "notes": ["The surface stress is rough: in our test on one face of a metal, it went from 0.8 to 1.9 N/m with the mesh and the thickness.", "The cut breaks 36.8 Mo–Mo (2.47 to 3.03 Å) and 24.5 Mo–Al (2.76 Å) bonds per nm², for the two new faces together.", "The slab's two sides differ, so its energy and stress are their means, and any pair of numbers is in the order of the terminations.", "The slab is bare and stoichiometric. A learned potential (PET-OMat) chose its cut and starting positions, from which r²SCAN relaxed it, with its middle held. A reconstruction may have been missed, and no other thickness was tried."], "values": {"mean_surface_energy_J_per_m2": 3.0, "work_function_eV": [4.14, 4.65], "mean_tensile_surface_stress_averaged_over_directions_N_per_m": 2.5, "outer_atoms_move_out_from_slab_middle_A": [{"Mo": -0.15}, {"Mo": -0.19, "Al": 0.07}]}, "structure": {"cell": {"a": 4.946}, "sites": [["Mo", "6c", 0.25, 0, 0.5], ["Al", "2a", 0, 0, 0]], "relaxed_in": "r²SCAN", "starting_structure": "a calculated one from the Materials Project", "slab": {"atoms": 24, "thickness_A": 14.8, "surface_cell": {"a": 4.95, "b": 4.95, "gamma": 90.0}}}, "ground_state": {"method": "r²SCAN", "program": "dft", "energy_above_hull_meV_per_atom": 0, "magnetic_order": "none"}, "notes_on_the_results": {"notes": ["Another cut of this face gives 2.96 J/m²."]}, "run_times": {"this_property": ["The learned potential PET-OMat, screening and relaxations of candidate slabs, 3 runs (at most 112 atoms): from 39 s (1 face) to 2.2 min (8 faces) on 16 vCPUs, summing to 3.6 min.", "r²SCAN relaxation in a fixed cell, 6 runs (cell with vacuum): from 2.6 min (32 atoms, 36 k-points, 5 steps) to 21 min (64 atoms, 18 k-points, 7 steps) on 16 vCPUs, summing to 43 min.", "r²SCAN single point, 8 runs: from 18 s (16 atoms, 896 k-points) to 4.0 min (64 atoms, 40 k-points, cell with vacuum) on 16 vCPUs, summing to 11 min.", "r²SCAN single point, 3 runs (8 atoms): from 16 s (1,694 k-points) to 62 s (1,672 k-points) on 4 vCPUs, summing to 2.3 min.", "Together these used 16 vCPU-hours.", "These runs were for 6 cuts of its faces together."]}}